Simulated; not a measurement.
{"formula": "Sr3AlSb3", "space_group": "Cmce", "property": "point defect", "of": {"defect": "La on Sr's site", "site": ["Sr", "16g", 0.1758, 0.1968, 0.8703]}, "method": {"name": "r²SCAN+rVV10 supercell at one k-point, searched from several starting structures in PBEsol, corrected for its size, and set against HSE06's band edges", "program": "VASP 6.6.1, with our DFT code for the band edges and the permittivity, and pydefect 0.10.1 for the correction", "known_error": "Twenty donors' levels were 0.15 eV from measured ones on average, but the seven deeper than 0.1 eV were 0.4 off and the worst 1.4; formation energies were 0.5 eV off for Schottky and Frenkel pairs, nearly all in halides, and a like calculation of neutral oxygen vacancies was 0.8 eV off."}, "notes": ["Where La has a partly filled d or f shell, its levels are less sure, since r²SCAN misplaces such a shell.", "The remaining notes are on the crystal's structure and ground state.", "Without spin–orbit coupling, a narrow gap in r²SCAN+rVV10 of a compound of Sb, Te, Hg or Tl can be too wide as well as too narrow.", "With spin–orbit coupling a gap in r²SCAN+rVV10 is usually too narrow, so it needn't be nearer the real one than the gap without."], "caution": "Some of these results are doubtful; see the notes after them.", "values": {"host_band_gap_eV": 1.02, "stable_charges": [1, 0], "further_charges_may_be_stable": true, "transition_levels": [{"charges": "+1/0", "above_valence_band_eV": null, "below_conduction_band_eV": null}], "formation_energy_with_fermi_level_at_valence_band_top_eV": {"+1": -0.21, "0": null, "-1": 2.26, "-2": 3.74}, "formation_energy_with_fermi_level_in_mid_gap_eV": 0.31, "growth_for_these_energies": {"favours_the_defect": "most", "chemical_potentials_from_elements_at_0_K_eV": {"La": -2.54, "Sr": -2.01}, "in_equilibrium_with": ["elemental Al", "solid LaSb from the Materials Project"]}, "unpaired_electrons": {"+1": 0, "0": 1}}, "structure": {"cell": {"a": 20.421, "b": 6.906, "c": 13.524}, "sites": [["Sr", "8f", 0, 0.1888, 0.1466], ["Sr", "16g", 0.1758, 0.1968, 0.8703], ["Al", "8d", 0.4138, 0, 0], ["Sb", "8f", 0, 0.2125, 0.3929], ["Sb", "16g", 0.1605, 0.2115, 0.6223]], "relaxed_in": "r²SCAN+rVV10", "starting_structure": "a calculated one from the Materials Project"}, "ground_state": {"method": "r²SCAN+rVV10", "program": "our DFT code", "energy_above_hull_meV_per_atom": 0, "magnetic_order": "none"}, "notes_on_the_results": {"notes": ["Charges from +1 to −3 were calculated, in a supercell of 56 atoms whose images lie 10.8 Å apart. There, at one k-point, VASP relaxed 17 defect structures with PBEsol, and then, with r²SCAN+rVV10, the best at each charge that the defect held. A relaxation stops, often at its first step in the second functional, once it is predicted to gain under 4 meV more in the first or 8 meV in the second, and that gain is counted. One that runs out of steps may have up to 50 meV left. The size correction (after Kumagai and Oba) uses a static permittivity of 15.0 to 16.7 by axis. Of two sites it is on the one that is lowest at a charge of +1, by 0.08 eV in PBEsol. Its other charges were started only there, and on another site its levels may differ.", "Aligned by the mean electrostatic potential, HSE06's valence-band top lies 0.18 eV below r²SCAN+rVV10's, and its conduction-band bottom 0.07 eV above r²SCAN+rVV10's, whose gap is 0.77 eV with the supercell's settings. These values leave out spin–orbit coupling, which narrows the ground state's gap by 0.18 eV. Unless it is said below, a deep level stays put while those edges move, so its depth changes by that edge's shift.", "It isn't known whether the defect can turn negative.", "At a charge of +1, it has 6 Sb at 3.25 to 3.65 Å, 1 Al at 3.26 Å and 3 Sr at 4.49 to 4.54 Å, where Sr had 1 Al at 3.29 Å, 6 Sb at 3.35 to 3.66 Å and 3 Sr at 4.44 to 4.48 Å. At a charge of 0 the defect has the localised electron. 38% of its orbital is on one La. The La's 6 bonds to Sb, of 3.25 to 3.65 Å, change by between −0.08 and +0.09 Å.", "These further numbers aren't settled. The distortion that traps the electron costs 0.17 eV, so that its light would peak at 0.80 eV.", "At a charge of 0 the electron settles on La, whose empty 4f levels r²SCAN puts too low, so that charge's energy and levels aren't settled.", "These numbers aren't settled, and are only for information. With the Fermi level at the valence-band top, the formation energy came out at 0.76 eV at a charge of 0. A localised carrier's energy is from an orbital of the distorted cell without it, and moves with its band edge from r²SCAN to HSE06. Counted from the valence-band top, the runs put the level (+1/0) at 0.96 eV.", "With the Fermi level at the valence-band top, the formation energy is 5.53 eV at a charge of −3. By these runs that charge is never stable, and in a larger cell the defect may not keep it.", "With the Fermi level less than 0.21 eV above the valence-band top its energy is below zero, so it would form until it had pushed the Fermi level back.", "At a charge of −1 and −2, where it isn't stable, the last carriers may be the band's own, which only so small a cell holds near the defect. Only the nearest neighbours are listed, so longer bonds may be left out.", "The remaining notes are on the crystal's structure and ground state.", "The ground state's band edges weren't searched for again with spin–orbit coupling, so its gap with that may be too wide."]}, "run_times": {"this_property": ["Our DFT code, r²SCAN single point (28 atoms, 12 k-points): 20 s on 4 vCPUs (Intel Xeon).", "Our DFT code, r²SCAN single point (28 atoms, 48 k-points): 72 s on 16 vCPUs (Intel Xeon).", "Our DFT code, r²SCAN single point with band energies, 3 runs (28 atoms): from 20 s (45 k-points, bands at 4 k-points) to 64 s (45 k-points, bands at 49 k-points) on 16 vCPUs (Intel Xeon), summing to 1.9 min.", "Our DFT code, HSE06 single point (28 atoms, 6 k-points): 78 s on 32 vCPUs (Intel Xeon).", "Our DFT code, r²SCAN DFPT Γ-point phonons, permittivity and Born charges with their ground state (28 atoms, 45 k-points, 128-point k-mesh for the field's response in a reduced basis): 33 min on 32 vCPUs (Intel Xeon).", "pydefect, finite-size charge corrections, 23 runs: 2 to 3 s each on 4 vCPUs (AMD EPYC), summing to 53 s.", "Its runs, timed or not, include those on the perfect crystal, and any on an element, but not those behind its hull of competing phases."]}}